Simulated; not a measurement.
{"title": "Infrared bands before and after a step. First ligand exchange, on β-Si₃N₄(0001) with 6.0 NH₂ and 6.0 NH per nm²: SiMe₃Cl binds at N–H and loses Cl as HCl", "sort": "first ligand exchange", "process": "Steps of this sort occur in an inhibitor's adsorption for area-selective deposition. These molecules and this surface are one of many combinations that were calculated for comparison, and need not be a working process.", "equation": "N–H* + SiMe₃Cl → N–SiMe₃* + HCl", "notation": "A star marks what is bound to the surface. Me is methyl.", "surface": "β-Si₃N₄(0001) with 6.0 NH₂ and 6.0 NH per nm²", "molecules": ["SiMe₃Cl, chlorotrimethylsilane", "HCl, hydrogen chloride"], "series": [{"series": "on several surfaces: SiMe₃Cl binds at X–H and loses Cl as HCl", "what_changes": "the surface", "here": "β-Si₃N₄(0001) with 6.0 NH₂ and 6.0 NH per nm²"}, {"series": "on β-Si₃N₄(0001) with 6.0 NH₂ and 6.0 NH per nm²: SiMe₃L binds at N–H and loses L as HL", "what_changes": "the ligand L", "here": "Cl"}, {"series": "on β-Si₃N₄(0001) with 6.0 NH₂ and 6.0 NH per nm²: a precursor of Si binds at N–H and loses Cl as HCl", "what_changes": "the rest of the precursor", "here": "SiMe₃Cl"}, {"series": "on β-Si₃N₄(0001) with 6.0 NH₂ and 6.0 NH per nm²: SiMe₃Cl binds at N–H and loses L as HL", "what_changes": "which ligand L reacts", "here": "Cl"}], "method": {"structures": "The slab was cut from the bulk crystal, with five atomic planes. Its lowest layers are held at the bulk's places, and their cut bonds are capped with H. Its top was annealed with the learned potential PET-MAD-S 1.6, and r²SCAN+rVV10 then chose among several forms. The cell has r²SCAN+rVV10's own lattice constants. The crystal's own narrow channels run straight through the slab, to its held back. A learned potential (or in a few steps a rule) proposed the step's product, and r²SCAN+rVV10 in our DFT code relaxed it and the surface before the step. Lower forms may exist. The periodic cell is 13.16 by 13.16 Å at 120°, with about 10 Å of vacuum along z. For this record each method relaxed all but the 60 held atoms again, in that same cell, by our quasi-Newton optimiser on VASP's forces, to 0.015 eV/Å unless a doubt says otherwise.", "dft": "Plane-wave PAW DFT in VASP 6.6.1, with a cutoff of 520 eV, the Γ point alone, Gaussian smearing of 0.01 eV, a dipole correction, and no spin unless a note says so. A value is r²SCAN+rVV10's unless it names another method.", "vibrations": "Each method's force constants are from central differences of its forces, at ±0.03 Å, or ±0.015 Å for an H on C, N, O, F or another H. Only the atoms whose positions are listed move: the added and the reacting groups, some other groups whose bond to H the step stretches, shortens or turns, and some of the atoms that hold them. The others are held in place, and atoms that a translation of the slab relates share their constants.", "bands": "A band gathers nearby modes with one assignment, and gives their summed intensity and their mean wavenumber, weighted by the intensities of r²SCAN+rVV10's modes. Another method's modes, and those with every moving H replaced by D, are matched by overlap, and left out where that is poor. Modes under 300 cm⁻¹ aren't given, nor the slab's own, nor most that are dark because like groups move out of phase. A band's coupling is the kinetic energy that the held neighbours would have as free masses, as a share of its own. It's stated from 4%, where the band is less sure, and the band is left out from 8%, or from 30% for a ligand's own motion. Some that are given still lie among the slab's own phonons, and would mix with them.", "assignments": "Our code makes the assignments, by each bond's share of the potential energy and the bends' kinetic energies. Shares are rough for bends, and for bonds in a ring or a bridge, so a name with a share under half is unsure too. “On” lists a group's bonded neighbours, and a dash says nothing of a bond's order. Symmetric and antisymmetric compare a bridge's bonds to like atoms, and otherwise the like bonds of the atom that is named first. A skeletal bend changes the directions of the named atom's bonds to heavy atoms. Its share is scaled down above 1100 cm⁻¹, where such motion is mostly recoil. A group is called hydrogen-bonded if its H points towards a C, N, O or F within 2.2 Å, and weakly so within 2.6 Å. Those limits are 2.3 and 2.9 Å for a heavier chalcogen or halogen, and 1.8 and 2.05 Å for a hydride. A force constant is the Cartesian one between the bond's two atoms, along the bond, and not a valence one.", "intensities": "An intensity is the usual double-harmonic one, per mole of cells, for only the named directions of the field. The normal one is from the slope of the whole cell's dipole, so it includes the slab's screening, and is that for a field in the vacuum. That slope is found from the forces in fields of ±0.1 V/Å in PBEsol, and otherwise from the displacements. The in-plane one sums both directions, from PBEsol's Born charges by perturbation theory, with no dipole correction. These are rough on so few k-points, and what their sum misses zero by is taken off the slab's own heavy atoms. ", "anharmonicity": "“With anharmonicity” is an estimate for stretches of H, which takes each bond as a Morse oscillator whose exponent is from DFT's forces at ±0.06 Å, with one exponent for all of a carbon's H. It's rough for hydrogen-bonded groups."}, "known_errors": ["Against 27 measured bands of groups on oxides and nitrides, mostly as powders or films, r²SCAN+rVV10's wavenumbers (with anharmonicity for stretches of H, and otherwise harmonic) are a median 1.5% off, or 27 cm⁻¹, with 11 too high. 25 are within 6%, and the worst is 9% off. Of 24 differences of 20 cm⁻¹ or more between like bands, 19 have the right sign, and their median error is 60%. 2 more measured bands couldn't be matched with a calculated one. 1 hadn't finished, and couldn't turn the verdict. That missed our marks, which were a median of 2.5%, nine in ten within 6%, four signs in five, and differences to 50%.", "Intensities weren't checked on surfaces. In 21 measured bands of 8 small gases, r²SCAN+rVV10's are a median 18% off, and lie between 0.7 and 1.6 times the measured ones, which are themselves unsure by 10 to 20%.", "The former's intensities of over 10 km/mol changed by a median of under 1% (at most 87%).", "The former's intensities of over 10 km/mol changed by a median 3% (at most 25%).", "Wavenumbers are unscaled, and are for this one structure at rest, with its periodic images moving in phase. Overtones, Fermi resonances, line widths, temperature, other conformers and sites, and coupling to groups that are held are all left out."], "before_the_step": {"moving_atoms": "Si₂N₂H₄", "modes_given": "10 of 24", "bands": [{"assignment": "antisymmetric N–H stretch of weakly hydrogen-bonded NH₂ on Si", "at": "N134 N152", "modes": 2, "harmonic_per_cm": {"r²SCAN+rVV10": 3600, "rev-vdW-DF2": 3491, "PBEsol": 3509}, "with_anharmonicity_per_cm": 3441, "harmonic_with_D_per_cm": 2654, "bond_Å": {"r²SCAN+rVV10": 1.011, "rev-vdW-DF2": 1.021, "PBEsol": 1.023}, "force_constant_eV_per_Å2": 41.8, "hydrogen_bond": "2.24 Å from H to N"}, {"assignment": "symmetric N–H stretch of weakly hydrogen-bonded NH₂ on Si", "at": "N134 N152", "modes": 2, "harmonic_per_cm": {"r²SCAN+rVV10": 3498, "rev-vdW-DF2": 3391, "PBEsol": 3366}, "with_anharmonicity_per_cm": 3339, "harmonic_with_D_per_cm": 2529, "normal_intensity_km_per_mol": {"r²SCAN+rVV10": 0.0, "rev-vdW-DF2": 0.0, "PBEsol": 3.8}, "bond_Å": {"r²SCAN+rVV10": 1.011, "rev-vdW-DF2": 1.021, "PBEsol": 1.023}, "force_constant_eV_per_Å2": 41.8, "hydrogen_bond": "2.24 Å from H to N"}, {"assignment": "scissor of NH₂ on Si", "at": "N134 N152", "modes": 2, "harmonic_per_cm": {"r²SCAN+rVV10": 1528, "rev-vdW-DF2": 1479, "PBEsol": 1441}, "range_per_cm": [1525, 1530], "harmonic_with_D_per_cm": 1147}, {"assignment": "rock of NH₂ on Si", "at": "N134 N152", "modes": 2, "harmonic_per_cm": {"r²SCAN+rVV10": 881, "rev-vdW-DF2": 868, "PBEsol": 875}, "range_per_cm": [874, 895], "harmonic_with_D_per_cm": 712}, {"assignment": "Si–N stretch of NH₂ on Si", "at": "N134 N152", "modes": 2, "harmonic_per_cm": {"r²SCAN+rVV10": 836, "rev-vdW-DF2": 810, "PBEsol": 827}, "range_per_cm": [833, 842], "by_field_per_cm": {"normal": 842, "in_plane": 835}, "harmonic_with_D_per_cm": 794, "bond_Å": {"r²SCAN+rVV10": 1.728, "rev-vdW-DF2": 1.741, "PBEsol": 1.732}, "force_constant_eV_per_Å2": 20.2}], "strongest_left_out_for_their_coupling": ["torsion of NH₂ on Si", "wag of NH₂ on Si"], "agreement": "rev-vdW-DF2's wavenumbers lie a mean 2.8% below r²SCAN+rVV10's, and it agrees on the order of 2 of 2 pairs of bands 20 to 200 cm⁻¹ apart. PBEsol's wavenumbers lie a mean 2.8% below r²SCAN+rVV10's, and it agrees on the order of 2 of 2 pairs of bands 20 to 200 cm⁻¹ apart."}, "after_the_step": {"moving_atoms": "Si₃C₃H₁₂N₂", "modes_given": "35 of 60", "bands": [{"assignment": "antisymmetric N–H stretch of weakly hydrogen-bonded NH₂ on Si", "at": "N152", "modes": 1, "harmonic_per_cm": {"r²SCAN+rVV10": 3618, "rev-vdW-DF2": 3510, "PBEsol": 3510}, "with_anharmonicity_per_cm": 3460, "harmonic_with_D_per_cm": 2667, "bond_Å": {"r²SCAN+rVV10": 1.01, "rev-vdW-DF2": 1.019, "PBEsol": 1.021}, "force_constant_eV_per_Å2": 42.2, "hydrogen_bond": "2.44 Å from H to C or N"}, {"assignment": "symmetric N–H stretch of weakly hydrogen-bonded NH₂ on Si", "at": "N152", "modes": 1, "harmonic_per_cm": {"r²SCAN+rVV10": 3515, "rev-vdW-DF2": 3409, "PBEsol": 3377}, "with_anharmonicity_per_cm": 3356, "harmonic_with_D_per_cm": 2541, "normal_intensity_km_per_mol": {"r²SCAN+rVV10": 1.3, "rev-vdW-DF2": 0.8, "PBEsol": 0.2}, "bond_Å": {"r²SCAN+rVV10": 1.01, "rev-vdW-DF2": 1.019, "PBEsol": 1.022}, "force_constant_eV_per_Å2": 42.1, "hydrogen_bond": "2.35 Å from H to C or N"}, {"assignment": "N–H stretch of hydrogen-bonded NH on two Si", "at": "N134", "modes": 1, "harmonic_per_cm": {"r²SCAN+rVV10": 3272, "rev-vdW-DF2": 3154, "PBEsol": 3058}, "with_anharmonicity_per_cm": 3076, "harmonic_with_D_per_cm": 2390, "bond_Å": {"r²SCAN+rVV10": 1.026, "rev-vdW-DF2": 1.037, "PBEsol": 1.045}, "force_constant_eV_per_Å2": 35.3, "hydrogen_bond": "1.91 Å from H to N"}, {"assignment": "antisymmetric C–H stretch of CH₃ on Si", "at": "C161 C165 C169", "modes": 6, "harmonic_per_cm": {"r²SCAN+rVV10": 3090, "rev-vdW-DF2": 3003, "PBEsol": 3030}, "range_per_cm": [3082, 3098], "with_anharmonicity_per_cm": 2962, "harmonic_with_D_per_cm": 2285, "normal_intensity_km_per_mol": {"r²SCAN+rVV10": 36, "rev-vdW-DF2": 35, "PBEsol": 25}, "in_plane_intensity_km_per_mol": {"PBEsol": 43}, "bond_Å": {"r²SCAN+rVV10": 1.095, "rev-vdW-DF2": 1.103, "PBEsol": 1.104}, "force_constant_eV_per_Å2": 29.9}, {"assignment": "symmetric C–H stretch of CH₃ on Si", "at": "C161 C165 C169", "modes": 3, "harmonic_per_cm": {"r²SCAN+rVV10": 3004, "rev-vdW-DF2": 2924, "PBEsol": 2940}, "range_per_cm": [3001, 3006], "with_anharmonicity_per_cm": 2876, "harmonic_with_D_per_cm": 2158, "normal_intensity_km_per_mol": {"r²SCAN+rVV10": 3.8, "rev-vdW-DF2": 4.1, "PBEsol": 3.8}, "in_plane_intensity_km_per_mol": {"PBEsol": 22}, "bond_Å": {"r²SCAN+rVV10": 1.095, "rev-vdW-DF2": 1.104, "PBEsol": 1.104}, "force_constant_eV_per_Å2": 29.9}, {"assignment": "scissor of NH₂ on Si", "at": "N152", "modes": 1, "harmonic_per_cm": {"r²SCAN+rVV10": 1529, "rev-vdW-DF2": 1479, "PBEsol": 1442}, "harmonic_with_D_per_cm": 1148}, {"assignment": "antisymmetric deformation of CH₃ on Si", "at": "C161 C165 C169", "modes": 6, "harmonic_per_cm": {"r²SCAN+rVV10": 1449, "rev-vdW-DF2": 1410, "PBEsol": 1385}, "range_per_cm": [1432, 1462], "by_field_per_cm": {"normal": 1457, "in_plane": 1446}, "harmonic_with_D_per_cm": 1046, "normal_intensity_km_per_mol": {"r²SCAN+rVV10": 5.7, "rev-vdW-DF2": 5.2, "PBEsol": 6.1}, "in_plane_intensity_km_per_mol": {"PBEsol": 13}}, {"assignment": "bend of NH on two Si", "at": "N134", "modes": 1, "harmonic_per_cm": {"r²SCAN+rVV10": 1275, "rev-vdW-DF2": 1245, "PBEsol": 1240}}, {"assignment": "umbrella of CH₃ on Si", "at": "C161 C165 C169", "modes": 3, "harmonic_per_cm": {"r²SCAN+rVV10": 1254, "rev-vdW-DF2": 1228, "PBEsol": 1198}, "range_per_cm": [1251, 1263], "by_field_per_cm": {"normal": 1260, "in_plane": 1253}, "harmonic_with_D_per_cm": 998}, {"assignment": "antisymmetric Si–N stretch of NH on two Si", "at": "N134", "modes": 1, "harmonic_per_cm": {"r²SCAN+rVV10": 998, "rev-vdW-DF2": 966, "PBEsol": 971}, "bond_Å": {"r²SCAN+rVV10": 1.718, "rev-vdW-DF2": 1.731, "PBEsol": 1.728}, "force_constant_eV_per_Å2": 19.8}, {"assignment": "rock of NH₂ on Si", "at": "N152", "modes": 1, "harmonic_per_cm": {"r²SCAN+rVV10": 878, "rev-vdW-DF2": 865, "PBEsol": 869}}, {"assignment": "rock of CH₃ on Si", "at": "C161 C165 C169", "share_percent": 59, "mixed_with": "Si–N stretch of NH₂ on Si (16%)", "modes": 3, "harmonic_per_cm": {"r²SCAN+rVV10": 857, "rev-vdW-DF2": 840, "PBEsol": 830}, "range_per_cm": [845, 873], "by_field_per_cm": {"normal": 865, "in_plane": 855}, "harmonic_with_D_per_cm": 756}, {"assignment": "Si–N stretch of NH₂ on Si", "at": "N152", "share_percent": 39, "mixed_with": "rock of CH₃ on Si (36%)", "modes": 1, "harmonic_per_cm": {"r²SCAN+rVV10": 852, "rev-vdW-DF2": 834, "PBEsol": 839}, "bond_Å": {"r²SCAN+rVV10": 1.722, "rev-vdW-DF2": 1.735, "PBEsol": 1.726}, "force_constant_eV_per_Å2": 20.7}, {"assignment": "rock of CH₃ on Si", "at": "C161 C165 C169", "share_percent": 59, "mixed_with": "antisymmetric Si–C stretch of CH₃ on Si (19%)", "modes": 2, "harmonic_per_cm": {"r²SCAN+rVV10": 770, "rev-vdW-DF2": 758, "PBEsol": 756}, "range_per_cm": [747, 780], "harmonic_with_D_per_cm": 633}, {"assignment": "Si–C stretch of CH₃ on Si", "at": "C161", "share_percent": 36, "mixed_with": "symmetric Si–N stretch of NH on two Si (25%)", "coupling_percent": 5, "modes": 1, "harmonic_per_cm": {"r²SCAN+rVV10": 704, "rev-vdW-DF2": 692, "PBEsol": 686}, "bond_Å": {"r²SCAN+rVV10": 1.872, "rev-vdW-DF2": 1.884, "PBEsol": 1.878}, "force_constant_eV_per_Å2": 14.4}, {"assignment": "antisymmetric Si–C stretch of CH₃ on Si", "at": "C161 C165 C169", "share_percent": 45, "mixed_with": "rock of CH₃ on Si (30%)", "coupling_percent": 5, "modes": 2, "harmonic_per_cm": {"r²SCAN+rVV10": 687, "rev-vdW-DF2": 673, "PBEsol": 677}, "range_per_cm": [681, 690], "harmonic_with_D_per_cm": 556, "normal_intensity_km_per_mol": {"r²SCAN+rVV10": 1.2, "rev-vdW-DF2": 1.3, "PBEsol": 4.7}, "bond_Å": {"r²SCAN+rVV10": 1.873, "rev-vdW-DF2": 1.884, "PBEsol": 1.878}, "force_constant_eV_per_Å2": 14.4}, {"assignment": "rock of CH₃ on Si", "at": "C161 C165 C169", "share_percent": 77, "mixed_with": "bend of NH on two Si (16%)", "coupling_percent": 5, "modes": 1, "harmonic_per_cm": {"r²SCAN+rVV10": 667, "rev-vdW-DF2": 662, "PBEsol": 642}, "harmonic_with_D_per_cm": 500, "normal_intensity_km_per_mol": {"r²SCAN+rVV10": 0.6, "rev-vdW-DF2": 0.9, "PBEsol": 0.4}, "in_plane_intensity_km_per_mol": {"PBEsol": 1.6}}], "strongest_left_out_for_their_coupling": ["bend of NH on two Si", "wag of NH₂ on Si", "skeletal bend at Si on three C and N", "torsion of NH₂ on Si"], "agreement": "rev-vdW-DF2's wavenumbers lie a mean 2.4% below r²SCAN+rVV10's, and it agrees on the order of 28 of 28 pairs of bands 20 to 200 cm⁻¹ apart. PBEsol's wavenumbers lie a mean 3.1% below r²SCAN+rVV10's, and it agrees on the order of 28 of 28 pairs of bands 20 to 200 cm⁻¹ apart."}, "difference_spectrum": {"about": "r²SCAN+rVV10's harmonic spectrum of the moving groups alone, after the step less before, for a field along the normal, with Gaussian lines 20 cm⁻¹ wide at half height. These are its largest peaks above 1060 cm⁻¹ that come from the bands given, each as the km/mol of one line of the same height. A band that only shifts makes a loss beside a gain, though one of the two can be too low or too weak to be listed. Gases aren't included. Nor are any groups that were held, whose intensities can change by as much or more, as an adsorbate screens or turns them.", "peaks": [{"per_cm": 3619, "mostly": "antisymmetric N–H stretch of weakly hydrogen-bonded NH₂ on Si"}, {"per_cm": 3598, "mostly": "antisymmetric N–H stretch of weakly hydrogen-bonded NH₂ on Si"}, {"per_cm": 3515, "gain": 1.3, "mostly": "symmetric N–H stretch of weakly hydrogen-bonded NH₂ on Si"}, {"per_cm": 3272, "mostly": "N–H stretch of hydrogen-bonded NH on two Si"}, {"per_cm": 3091, "gain": 28, "mostly": "antisymmetric C–H stretch of CH₃ on Si"}, {"per_cm": 3004, "gain": 3.7, "mostly": "symmetric C–H stretch of CH₃ on Si"}, {"per_cm": 1530, "mostly": "scissor of NH₂ on Si"}, {"per_cm": 1461, "gain": 4.5, "mostly": "antisymmetric deformation of CH₃ on Si"}, {"per_cm": 1273, "mostly": "bend of NH on two Si"}], "held_groups": "By PBEsol's forces in fields of ±0.1 V/Å, and with each bond as a local mode, the held bonds' stretches' summed normal intensity goes from 241 to 218 km/mol for 23 N–H."}, "run_times": ["r²SCAN+rVV10 relaxation in VASP, after a rough warm-up in PBEsol, 2 runs (159 to 171 atoms): 567 to 837 s each on 32 vCPUs (AMD EPYC).", "r²SCAN+rVV10 force constants and dipole derivatives by finite differences in VASP, after a rough warm-up in PBEsol, 10 runs (159 to 171 atoms): 1,017 to 6,387 s each on 32 vCPUs (AMD EPYC, Intel Xeon).", "rev-vdW-DF2 relaxation in VASP, after a rough warm-up in PBEsol, 2 runs (159 to 171 atoms): 1,133 to 1,389 s each on 16 vCPUs (Intel Xeon).", "rev-vdW-DF2 force constants and dipole derivatives by finite differences in VASP, after a rough warm-up in PBEsol, 8 runs (159 to 171 atoms): 1,428 to 7,146 s each on 16 vCPUs (AMD EPYC).", "PBEsol relaxation in VASP, after a rough warm-up in PBEsol, 2 runs (159 to 171 atoms): 748 to 832 s each on 16 vCPUs (AMD EPYC).", "PBEsol force constants and dipole derivatives by finite differences in VASP, after a rough warm-up in PBEsol, 8 runs (159 to 171 atoms): 555 to 3,994 s each on 16 vCPUs (AMD EPYC, Intel Xeon).", "PBEsol Born charges by perturbation theory in VASP, after a rough warm-up in PBEsol, 2 runs (159 to 171 atoms): 4,001 to 5,581 s each on 16 vCPUs (AMD EPYC).", "PBEsol forces in two fields along the normal in VASP, after a rough warm-up in PBEsol, 2 runs (159 to 171 atoms): 367 to 601 s each on 16 vCPUs (AMD EPYC, Intel Xeon)."]}